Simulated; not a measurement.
{"material": "amorphous Si₆₁Sr₃₉ oxide", "nominal_atomic_percent": {"O": 61.69, "Si": 23.37, "Sr": 14.94}, "how_its_cells_were_made": "The learned potential PET-MAD-S 1.6 cooled 6 melts of about 100 atoms (starting temperature 3600 to 4100 K) at 79 to 91 K/ps, with its pressure corrected to DFT's, to 45% of their starting temperature, and then to 300 K in a few ps. VASP, in r²SCAN+rVV10 without spin, then relaxed each glass's atoms and volume at 0 K. Springs kept the hot anions from pairing. So fast a quench leaves more disorder than a real glass has, and the composition may really crystallise or unmix.", "cell": "Number 1 of 6. One cell's values scatter about the glass's.", "atoms_in_the_cell": {"O": 61, "Si": 23, "Sr": 15}, "structure": {"method": "A learned potential's quench, last relaxed in r²SCAN+rVV10 by our DFT code.", "cubic_cell_side_angstrom": 11.362, "positions_angstrom": {"O": [[8.94, 5.61, 7.5], [2.47, 9.01, 6.69], [4.23, 6.36, 7.82], [8.1, 4.89, 4.23], [2.37, 4.69, 8.57], [7.55, 10.4, 2.9], [11.08, 6.65, 10.1], [0.5, 0.51, 10.58], [6.13, 6.13, 5.39], [9.87, 10.05, 10.88], [6.25, 9.85, 5.26], [7.83, 1.73, 3.79], [6.1, 1.79, 8.02], [1.82, 3.08, 6.48], [7.13, 3.41, 9.82], [2.6, 6.73, 4.78], [2.87, 2.49, 3.5], [10.24, 4.47, 2.89], [10.05, 0.55, 4.1], [6.6, 7.86, 0.76], [0.13, 5.02, 0.7], [0.38, 10.84, 6.0], [0.89, 9.82, 0.8], [1.9, 7.06, 0.09], [4.69, 4.64, 9.9], [4.7, 1.88, 5.7], [1.19, 2.48, 9.06], [7.24, 1.25, 1.34], [3.0, 9.26, 9.24], [5.58, 0.29, 3.26], [5.13, 8.91, 3.07], [7.58, 0.76, 9.75], [10.51, 0.31, 1.51], [6.31, 4.4, 0.8], [11.28, 7.03, 7.27], [5.37, 9.13, 7.89], [0.61, 9.85, 8.38], [11.07, 9.64, 3.1], [6.78, 3.61, 6.22], [10.5, 5.5, 5.34], [10.73, 0.84, 8.14], [3.78, 6.43, 2.37], [5.02, 10.29, 10.45], [9.56, 9.91, 7.33], [0.69, 2.86, 2.06], [11.22, 4.36, 7.7], [1.18, 0.52, 3.18], [9.76, 3.01, 5.08], [8.53, 1.11, 6.31], [4.96, 7.73, 10.12], [7.49, 8.41, 9.63], [6.9, 5.96, 10.12], [5.18, 1.93, 10.63], [10.96, 7.51, 1.34], [2.77, 1.39, 1.14], [1.73, 8.1, 2.77], [5.6, 4.14, 3.8], [10.08, 2.49, 10.07], [4.53, 3.8, 7.41], [1.42, 5.33, 2.99], [2.74, 0.13, 7.87]], "Si": [[1.32, 3.61, 7.87], [11.03, 11.3, 3.02], [4.01, 4.92, 8.44], [2.44, 6.63, 3.19], [6.43, 1.85, 9.66], [7.14, 0.64, 2.8], [9.03, 1.54, 4.89], [5.5, 2.66, 6.77], [0.36, 4.43, 2.18], [0.38, 6.56, 0.16], [6.55, 7.51, 10.58], [4.68, 9.18, 9.33], [10.47, 5.68, 7.01], [6.18, 4.56, 10.58], [2.22, 10.0, 7.93], [1.93, 1.82, 2.41], [10.92, 10.75, 7.36], [6.05, 10.06, 3.7], [9.65, 4.48, 4.41], [11.07, 10.82, 0.18], [11.25, 1.59, 9.5], [0.47, 8.72, 1.94], [6.61, 4.65, 4.93]], "Sr": [[3.35, 4.25, 5.0], [7.46, 10.38, 0.05], [7.21, 10.77, 7.36], [8.89, 2.96, 7.89], [4.47, 8.1, 5.74], [3.16, 0.77, 10.22], [1.82, 7.09, 8.88], [0.57, 8.4, 5.38], [8.83, 2.94, 0.63], [2.45, 0.92, 5.58], [4.91, 2.54, 1.86], [6.79, 6.74, 7.66], [9.85, 8.34, 9.13], [6.15, 6.38, 2.59], [3.8, 8.48, 0.94]]}}, "density": {"method": "The volume that VASP's r²SCAN+rVV10 gave after the learned potential's quench.", "known_error": "It was 4% from the measured density (root mean square) in 45 oxide glasses and dense films.", "g_per_cm3": 3.32}, "thermal_conductivity": {"method": "Calculated by the harmonic theory of Allen and Feldman, in r²SCAN+rVV10 without spin, by our plane-wave PAW DFT code. That relaxed the cell's atoms again at its volume, to 0.003 eV/Å, and found its force constants by perturbation theory, at 500 eV and Γ. They were interpolated to 4×4×4 wavevectors, with the long-ranged forces of the Born charges. A mode's diffusivity sums its couplings to the others by the heat flux, and we gave that sum's delta function a Gaussian's standard deviation of 1.3 meV, which is four spacings of the lower half of the modes. The modes have Bose–Einstein statistics, and the structure is frozen at every temperature. Anharmonicity, the long free paths of sound waves, any electrons' heat and a film's interfaces are left out.", "known_error": "It usually reads low, and it failed its check on films. For about 55 bulk oxide glasses at room temperature, it gave a median 0.8 of the measured value, and 0.65 to 1.1 for eight in ten. About a quarter of those were measured as diffusivities, which we multiplied by our own heat capacities. For 19 oxide and nitride films the median was 0.8 too, but that range was 0.5 to 1.6, and it predicted the changes between one laboratory's films no better than assuming none. In–Zn and In–Ga–Zn oxides read 0.45 to 0.75, and no oxide of Hf or Zr could be checked. Other temperatures are nearly unchecked, and the cold values can be much lower still, as Si₃N₄'s was at 100 K.", "at_300_k_w_per_m_k": 0.58, "along_x_y_and_z_at_300_k_w_per_m_k": [0.534, 0.62, 0.585], "by_temperature_w_per_m_k": {"100 K": 0.352, "150 K": 0.444, "200 K": 0.504, "250 K": 0.547, "300 K": 0.58, "400 K": 0.625, "500 K": 0.653, "600 K": 0.672}}, "dielectric_response": {"method": "Perturbation theory in r²SCAN+rVV10 by our DFT code, on a shifted 2×2×2 mesh, with the ions' part from the harmonic modes at Γ. One soft mode can dominate that part in a cell.", "known_error": "These weren't themselves checked against measurements. In 356 oxide cells both constants were a median 2% above those of a method in VASP, whose static constant erred by about 25% against measured oxides. That one was 1.6 to 1.8 times too high for five of nine films with much La or Zr, and only 0.4 to 0.6 of the four highest measured constants, those of Nb₂O₅, SrTa₂O₆, LaLuO₃ and a bismuth borate.", "electronic_dielectric_constant": 2.56, "static_dielectric_constant": 7.65, "mean_born_charges_e": {"O": -1.74, "Si": 3.04, "Sr": 2.42}}, "run_times": ["r²SCAN+rVV10 relaxation, perturbation theory with a field and Allen–Feldman sums in our DFT code (99 atoms): 546 s on 16 vCPUs (AMD EPYC)."]}